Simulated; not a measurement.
{"stack_from_the_bottom_up": "Rh(111) | TaSi2(0001)", "subject": "The electrical resistance and the adhesion of a clean, sharp join of two conductors, as at the floor of a via in a chip's wiring.", "series": ["Sharp joins with Rh(111) (what changes is the other conductor, and with it the match of the lattices)", "Sharp joins with TaSi2(0001) (what changes is the other conductor, and with it the match of the lattices)"], "method": {"structure": "Plane-wave PAW r²SCAN in our DFT code, at 0 K, with a smooth cutoff centred on 450 eV and no spin–orbit coupling. The slab has 30 atoms and 19 Å², with vacuum beyond it and a dipole correction. Its crystals share one plane lattice, at which each bulk was relaxed along the normal. Each lead's outer planes keep that bulk's spacing, and the upper ones move as one block. The rest was relaxed with 36 k-points in the plane and 0.2 eV of Gaussian smearing, without spin.", "search": "The learned potentials PET-MAD-XS and PET-MAD proposed forms, in 360 relaxations and short anneals. Those varied each crystal's translation and twin, and the number of each lead's atoms at its face (by whole formula units), which come from or go to its bulk. 2 of 2 independent searches ended within 0.01 J/m² of PET-MAD's lowest. r²SCAN relaxed 3 forms, and the lowest that kept both leads' crystals whole is given. The faces, their terminations and orientation, and the repeat were chosen, and not searched. The interfaces were kept sharp, so mixing and reaction weren't tried.", "resistance": "Landauer transmission at zero bias between two semi-infinite perfect crystals, from plane-wave PAW DFT in our DFT code, in r²SCAN, PBEsol, LAK (the meta-GGA of Lebeda, Aschebrock and Kümmel) and PBEsol+SOC (with spin–orbit coupling), all on one structure. The junction's potential comes from a slab of 72 atoms, with about 15 Å or more of each crystal, k-points that span 38 Å or more, a Gaussian smearing of 0.1 eV and no search for lower electronic states. Each crystal's potential comes from a bulk run of its own. The plane waves fade out smoothly around 450 eV in r²SCAN, 360 eV in PBEsol, 570 eV in LAK and 360 eV in PBEsol+SOC. The conductance per area, G, is averaged over the electrons' energies at 300 K, with the atoms at rest, and is summed over 290 inequivalent k-points in r²SCAN, on a fixed mesh of 24×24. With G₁ and G₂ the perfect crystals' ballistic conductances, the specific resistance is 1/G − (1/G₁ + 1/G₂)/2, a formula that takes the arriving electrons' directions to be randomised. 1 fΩ m² is 10⁻¹⁵ Ω m².", "adhesion": "The work of adhesion parts two materials. A bare lead is left with a perfect, pure face, for which any atoms come from or go to its bulk. Each half keeps the stack's plane lattice, and was shaken and relaxed by r²SCAN, with no search for reconstructions. The energies are single points with 84 k-points and 0.15 eV of smearing, extrapolated to none, each with a search for lower electronic states, which tries other magnetic orders in r²SCAN only. PBEsol and RPBE use r²SCAN's structures, scaled evenly to their own mean volume of the two leads."}, "checks_and_errors": {"resistance": "This method missed its lab check. On sharp joins of 27 pairs of elemental metals, the main method differed from the resistances measured in cold, mostly sputtered multilayers by a factor of 1.8 on average, with 16 too high, and several off by over threefold. A magnet counted by a quarter of the sum of its two spins' resistances. Without the 4 pairs that mix most in those samples the mean factor was 1.6. Where two pairs' measurements differ by over 75%, it ordered them rightly 83% of the time. Through a layer of h-BN it was many orders of magnitude under the one measurement, whose transferred sheet may not have been in clean contact. We found no usable measurement for a conducting liner, a residue or a compound's join. As a second code, SIESTA with TBtrans repeated 88 of our smaller junctions in PBEsol, on the same structures and by the same formula. Of those, 53 had a liner or residue, and 81 were drawn at random. It gave no result on 2 more. It hadn't finished 2 more. Our DFT code's whole resistance differed from SIESTA's by a median 1.9%, and by at most 17%.", "adhesion": "Works of adhesion missed our lab check, on 12 similar pairs, nearly all with Cu. Clean cells at 0 K differed from the measurements, most of which were made hot, by 99% of their size on average (10 too high).", "our_tests_of_these_stacks": "In 12 stacks, longer leads with refined k-points moved the resistance by under 4%, but by 9% through graphene. In eight, denser k-points moved the work by under 1%. Relaxing 4 Å more of each lead moved the work by up to 3%, and the resistance by up to 4% in six joins and by 5, 9 and 21% through three crystalline films. In 12 joins drawn at random, a search of twice the effort from another seed found a form over 0.01 J/m² lower once, by 0.02 J/m². Another orientation can change both values far more. ", "limits": "A real join is often rough, mixed or contaminated. A small repeat has no widely spaced misfit dislocations, and fixes the crystals' orientation and strain."}, "layers_in_r²SCAN": {"lower Rh": {"crystal": "fcc", "surface_cells": 3, "principal_strains_in_the_plane_percent": [1.3, 1.3], "strain_along_the_normal_percent": -0.7}, "upper TaSi2": {"crystal": "C40", "surface_cells": 1, "principal_strains_in_the_plane_percent": [-1.3, -1.3], "strain_along_the_normal_percent": 0.5, "least_angle_between_its_closest_rows_and_those_of_the_crystal_below_deg": 0}, "atoms_added_to_the_lower_and_the_upper_lead's_perfect_face": [0, 0]}, "resistance": {"by_method": {"r²SCAN": {"specific_resistance_fOhm_m2": 2.34, "conductance_per_fOhm_m2": 0.2483, "perfect_crystal's_ballistic_conductance_per_fOhm_m2": {"lower Rh": 2.19, "upper TaSi2": 0.343}, "percent_of_channels_reflected": {"lower Rh": 88.6, "upper TaSi2": 27.7}, "percent_that_must_reflect_for_want_of_a_channel_at_the_same_wavevector_of_this_cell": {"lower Rh": 84.0, "upper TaSi2": 0.0}, "change_in_the_resistance_on_every_other_k_point_percent": -2.3}, "PBEsol": {"specific_resistance_fOhm_m2": 2.31, "conductance_per_fOhm_m2": 0.253, "perfect_crystal's_ballistic_conductance_per_fOhm_m2": {"lower Rh": 2.17, "upper TaSi2": 0.353}, "percent_of_channels_reflected": {"lower Rh": 88.3, "upper TaSi2": 28.4}, "percent_that_must_reflect_for_want_of_a_channel_at_the_same_wavevector_of_this_cell": {"lower Rh": 84.0, "upper TaSi2": 1.0}, "change_in_the_resistance_on_every_other_k_point_percent": -2.8}, "LAK": {"specific_resistance_fOhm_m2": 2.38, "conductance_per_fOhm_m2": 0.2453, "perfect_crystal's_ballistic_conductance_per_fOhm_m2": {"lower Rh": 2.22, "upper TaSi2": 0.34}, "percent_of_channels_reflected": {"lower Rh": 88.9, "upper TaSi2": 27.9}, "percent_that_must_reflect_for_want_of_a_channel_at_the_same_wavevector_of_this_cell": {"lower Rh": 85.0, "upper TaSi2": 0.0}, "change_in_the_resistance_on_every_other_k_point_percent": -4.4}, "PBEsol+SOC": {"specific_resistance_fOhm_m2": 2.32, "conductance_per_fOhm_m2": 0.2499, "perfect_crystal's_ballistic_conductance_per_fOhm_m2": {"lower Rh": 2.11, "upper TaSi2": 0.345}, "percent_of_channels_reflected": {"lower Rh": 88.2, "upper TaSi2": 27.6}, "percent_that_must_reflect_for_want_of_a_channel_at_the_same_wavevector_of_this_cell": {"lower Rh": 84.0, "upper TaSi2": 0.0}, "change_in_the_resistance_on_every_other_k_point_percent": -4.6}}, "range_across_methods_as_percent_of_their_mean": 3.2, "what_it_adds_to_a_via_of_10_by_10_nm_in_r²SCAN_ohm": 23.4, "specific_resistance_if_the_join_scattered_every_electron_at_random_from_r²SCAN's_leads_fOhm_m2": 1.68}, "adhesion": {"lower Rh | upper TaSi2": {"work_of_adhesion_J_m2": {"r²SCAN": 5.32, "PBEsol": 5.57, "RPBE": 4.55}, "work_functions_of_the_parted_faces_in_r²SCAN_eV": {"lower half": 5.09, "upper half": 4.17}}}, "with_copper_for_comparison": {"Cu(111) | Rh(111)": {"specific_resistance_fOhm_m2": {"r²SCAN": 0.422, "PBEsol": 0.427, "LAK": 0.418}, "work_of_adhesion_J_m2": {"r²SCAN": 3.27, "PBEsol": 3.48, "RPBE": 2.46}}, "Cu(111) | TaSi2(0001)": {"specific_resistance_fOhm_m2": {"r²SCAN": 3.17, "PBEsol": 3.18, "LAK": 3.18, "PBEsol+SOC": 3.11}, "work_of_adhesion_J_m2": {"r²SCAN": 2.81, "PBEsol": 3.08, "RPBE": 2.2}}}, "bonds_and_charges_in_r²SCAN": {"lower Rh | upper TaSi2": {"spacing_of_the_two_first_layers_A": 2.06, "their_ranges_of_heights_A": [0.31, 0.08], "pairs_of_the_two_materials": {"Rh-Si": {"shortest_A": 2.32, "within_3.04_A": {"per_nm2": 20.8, "mean_A": 2.4}}, "Rh-Ta": {"shortest_A": 2.62, "within_3.44_A": {"per_nm2": 20.8, "mean_A": 2.82}}}, "atoms_at_the_interface": {"lower Rh": {"Rh": {"atoms": 3, "mean_bader_charge_e": -0.41, "mean_hirshfeld_moment_muB": -0.01}}, "upper TaSi2": {"Ta": {"atoms": 1, "mean_bader_charge_e": 1.13, "mean_hirshfeld_moment_muB": 0.01}, "Si": {"atoms": 2, "mean_bader_charge_e": 0.09, "mean_hirshfeld_moment_muB": 0.0}}}}, "the leads' deeper relaxed planes": {"lower Rh": {"Rh": {"atoms": 6, "mean_bader_charge_e": -0.01, "mean_hirshfeld_moment_muB": -0.1}}, "upper TaSi2": {"Ta": {"atoms": 2, "mean_bader_charge_e": 0.93, "mean_hirshfeld_moment_muB": 0.0}, "Si": {"atoms": 4, "mean_bader_charge_e": -0.47, "mean_hirshfeld_moment_muB": 0.0}}}, "net_bader_charge_e_per_nm2": {"lower Rh": -6.7, "upper TaSi2": 6.7}}, "notes": ["r²SCAN found moments of up to 0.5 μB in the stack and 0.5 μB in the lower half, counting the slab's far faces. The other methods' single points lost them, so those moments may be an artefact of r²SCAN."], "structure": {"about": "The relaxed slab. Its first 6 atoms and its next 6 are perfect crystal, which the lower and the upper lead continue.", "cell_A": [[4.7157, 0.0, 0.0], [-2.3578, 4.0839, 0.0], [0.0, 0.0, 33.0]], "atoms_A": [["Rh", -0.786, 1.361, 8.679], ["Rh", 1.572, 0.0, 8.679], ["Rh", 1.572, 2.723, 8.679], ["Rh", -1.572, 2.723, 6.5], ["Rh", 0.786, 1.361, 6.5], ["Rh", 3.144, 0.0, 6.5], ["Ta", 3.995, 0.004, 23.978], ["Si", 1.692, 1.397, 23.978], ["Si", -0.775, 2.695, 23.978], ["Ta", 0.459, 2.046, 26.175], ["Si", 2.816, 0.747, 26.175], ["Si", -1.899, 3.345, 26.175], ["Rh", -0.728, 1.398, 15.179], ["Rh", 1.628, 0.011, 15.492], ["Rh", 1.638, 2.701, 15.18], ["Rh", -1.584, 2.745, 12.991], ["Rh", 0.775, 1.341, 13.001], ["Rh", 3.117, -0.001, 13.023], ["Rh", 4.699, 0.001, 10.82], ["Rh", -0.009, 2.721, 10.829], ["Rh", 2.346, 1.36, 10.836], ["Ta", 3.997, 0.006, 17.398], ["Si", 1.687, 1.441, 17.318], ["Si", -0.768, 2.656, 17.314], ["Ta", 0.461, 2.045, 19.557], ["Si", 2.809, 0.748, 19.569], ["Si", -1.888, 3.344, 19.568], ["Ta", 1.637, 0.005, 21.779], ["Si", -0.767, 1.394, 21.773], ["Si", 1.685, 2.699, 21.772]]}, "run_times": ["r²SCAN relaxation of a bulk crystal, in our DFT code (1 atoms): 4 s on 8 vCPUs (AMD EPYC).", "r²SCAN relaxation of a bulk crystal, in our DFT code (9 atoms): 10 s on 16 vCPUs (AMD EPYC).", "r²SCAN relaxation of the bulk crystals on their common plane lattice, in our DFT code (9 atoms): 56 s on 16 vCPUs (Intel Xeon).", "search for the stack's forms with the learned potentials PET-MAD-XS and PET-MAD, 2 runs (30 atoms): 113 to 163 s each on 16 vCPUs (AMD EPYC, Intel Xeon).", "r²SCAN relaxation of the stack, in our DFT code, 3 runs (30 atoms): 282 to 628 s each on 16 vCPUs (AMD EPYC, Intel Xeon).", "r²SCAN single point, in our DFT code, 4 runs (15 to 30 atoms): 411 to 902 s each on 16 vCPUs (Intel Xeon).", "r²SCAN relaxation of one of the parted halves, in our DFT code, 3 runs (15 atoms): 29 to 54 s each on 16 vCPUs (AMD EPYC, Intel Xeon).", "PBEsol relaxation of a bulk crystal, in our DFT code (1 atoms): 9 s on 8 vCPUs (AMD EPYC).", "PBEsol relaxation of a bulk crystal, in our DFT code (9 atoms): 11 s on 16 vCPUs (AMD EPYC).", "PBEsol single point, in our DFT code, 3 runs (15 to 30 atoms): 49 to 94 s each on 16 vCPUs (AMD EPYC, Intel Xeon).", "RPBE relaxation of a bulk crystal, in our DFT code (1 atoms): 6 s on 8 vCPUs (AMD EPYC).", "RPBE relaxation of a bulk crystal, in our DFT code (9 atoms): 15 s on 16 vCPUs (AMD EPYC).", "RPBE single point, in our DFT code, 3 runs (15 to 30 atoms): 62 to 412 s each on 16 vCPUs (AMD EPYC, Intel Xeon).", "r²SCAN transmission in our DFT code (72 atoms): 970 s on 16 vCPUs (Intel Xeon).", "PBEsol transmission in our DFT code (72 atoms): 956 s on 16 vCPUs (Intel Xeon).", "LAK transmission in our DFT code (72 atoms): 1,301 s on 16 vCPUs (Intel Xeon).", "PBEsol+SOC transmission in our DFT code (72 atoms): 2,845 s on 32 vCPUs (AMD EPYC 9755)."]}